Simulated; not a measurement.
{"material": "amorphous SiO₂/largely crystalline HfO₂ with an oxide layer of 75% Y and 25% Ti", "family": "dipole layers between amorphous silica and largely crystalline hafnia", "design": {"dopant": "Ti", "codopant": "Y", "share": 75}, "added_cations_1e14_per_cm2": {"Ti": 1.81, "Y": 5.44}, "method": "Learned potentials made this structure. NEP89 quenched the two films, and PET-MAD relaxed them, and then, with every mass set to 25 u, melted the middle of the stack at 5000 K, held it at 3200 K for 4.5 ps, cooled it to 1400 K in 9 ps and then to 100 K, and relaxed it. r²SCAN at 500 eV (PAW, Γ point, dipole correction) then relaxed it for up to 12 steps, towards 0.12 eV/Å. Atoms tagged 0 stayed where the potentials put them, and those tagged 2 moved as one body. The undoped stacks' and crystalline oxides' values were calculated beforehand in the DFT code, with the same PAW files. A threshold shift is the vacuum step of a blank, which is the same stack with a layer of HfO₂, less this stack's.", "check_against_measurements": "This method missed its check: for six elements, differences between mean shifts were 0.32 V off, where 0.25 was allowed and predicting no change gives 0.44. That supports a large change's direction, and not its size. The other quantities are unchecked. Measured with Ti alone, in other stacks: about +0.25 V for 1 nm of its oxide (Maeng et al., Applied Physics Letters 96, 082905, 2010). Measured with Y alone, in other stacks: −0.14 V for 0.1 nm of its oxide, and −0.22 V for 0.7 nm (Zheng et al., IEEE Transactions on Electron Devices, 2022).", "limits": "There is no silicon channel, gate metal or fixed charge, and the layer was put at the interface by hand. The potentials have no explicit long-range electrostatics. PET-MAD's energies favour large dipoles more than r²SCAN's do, so it probably exaggerates differences between layers. The slab's free faces can set its gap. The melt's height is fixed by an assumed volume for each oxide, which the added thickness mostly repeats.", "note": "This is one small glass. Its step scatters from glass to glass by 0.6 to 1.2 V, depending on the layer, so only the mean of many is a prediction. A state's shares are as the DFT code divides it among the atoms, and another division would give other shares.", "zero_of_the_shifts": "The blank only adds HfO₂ to HfO₂, which should shift nothing, yet its vacuum step lies 0.26 ± 0.05 V from that of the stack with no layer, for an unknown cause. So the zero of these shifts is unsure by about that much, and those from the blank were mostly more negative than the measured ones. This layer's mean shift is negative from the blank and positive from the stack with no layer, so the calculation doesn't show which way it moves a threshold.", "threshold_shift_of_all_cells_V": {"mean": -0.217, "standard_error": 0.07, "cells": 128, "mean_from_the_stack_with_no_layer": 0.047}, "r2SCAN": {"vacuum_step_hafnia_less_silica_eV": -2.547, "slab_gap_eV": 3.395, "highest_filled_state_shares": {"O": 0.95, "Si": 0.03, "Hf": 0.0, "Y": 0.01, "Ti": 0.0}, "lowest_empty_state_shares": {"O": 0.4, "Si": 0.0, "Hf": 0.6, "Y": 0.0, "Ti": 0.0}, "threshold_shift_V": 1.159, "largest_force_left_eV_per_angstrom": 0.102, "dopants": {"Ti": {"effective_coordination_number": 4.63, "oxygen_bond_angstrom": 1.898, "share_of_its_oxygens_on_Si": 0.5, "share_of_its_oxygens_on_Hf": 0.2}, "Y": {"effective_coordination_number": 5.25, "oxygen_bond_angstrom": 2.29, "share_of_its_oxygens_on_Si": 0.42, "share_of_its_oxygens_on_Hf": 0.5}}, "Si_O_Si_bridges": 41, "oxygens_on_one_Si": 14, "O_O_bonds": 0}, "structure_from_the_learned_potentials": {"cell_angstrom": [10.5, 10.5, 29.0], "elements": "O O O Si O O Si Si O O O O O O Si O O Si Si O O O Si O O Si Si Si Si O O O Si Si O O O O O O O O O Si O Si O O O O O O Si Si Si O Si O Si O Si O O Si O Si Si O O O O O O O Hf O O O Hf O O O Hf O O O O Hf Hf Hf O Hf Hf Hf O Hf Hf O Hf O Hf Hf O O O Hf Hf O O O O O Hf O O O Hf O O O Hf Hf O Hf O Hf Hf O O O O O O O O O Hf O O O O O O O Y O O O O O O Y Y O Y Y O O Ti O Y O O O Ti", "tags": "001010111011001110000110000011110101011110001100110011000111111100001100212122211211121222112121112111212212211112122212222121111112221122221212111111111111111111111", "positions_angstrom": [[1.993, 1.491, 8.764], [4.124, 2.274, 7.367], [9.388, 7.678, 12.274], [9.264, 4.665, 5.843], [7.576, 6.279, 10.833], [5.684, 2.677, 5.336], [4.853, 8.954, 9.236], [0.804, 2.445, 15.591], [8.825, 9.308, 10.264], [8.797, 4.752, 7.397], [8.379, 5.46, 13.236], [1.078, 5.711, 9.471], [2.145, 7.383, 7.827], [10.11, 0.345, 8.519], [8.842, 6.162, 11.881], [10.265, 5.402, 11.587], [3.689, 3.408, 9.57], [0.971, 0.713, 7.756], [4.201, 2.12, 5.761], [4.209, 0.537, 5.399], [8.827, 8.846, 5.852], [0.598, 4.062, 16.049], [8.657, 10.438, 9.11], [0.707, 1.694, 6.474], [6.186, 9.282, 5.832], [2.077, 8.446, 6.594], [9.853, 7.606, 6.162], [4.667, 9.713, 6.22], [5.679, 9.33, 12.009], [1.941, 9.316, 12.288], [7.907, 2.522, 12.127], [6.652, 4.866, 8.846], [0.854, 7.152, 8.792], [8.718, 2.332, 10.728], [7.365, 2.613, 7.466], [9.481, 5.046, 20.236], [4.688, 10.034, 7.808], [3.399, 8.709, 9.959], [2.385, 4.445, 11.486], [0.876, 8.293, 9.95], [5.027, 7.907, 12.377], [10.065, 7.369, 7.788], [2.804, 2.816, 5.188], [7.881, 3.848, 8.384], [5.712, 9.707, 10.38], [8.769, 9.154, 11.876], [1.689, 9.894, 7.199], [1.978, 3.761, 7.465], [10.112, 1.884, 11.367], [4.913, 5.43, 10.759], [3.549, 8.567, 5.919], [7.71, 10.076, 7.856], [2.16, 8.422, 10.992], [3.94, 4.09, 11.011], [2.926, 2.761, 8.334], [8.186, 3.61, 5.169], [1.425, 3.113, 6.08], [5.632, 7.436, 9.136], [6.178, 6.044, 9.891], [7.279, 9.263, 12.427], [7.574, 5.14, 14.588], [7.97, 1.183, 9.864], [5.082, 0.07, 12.802], [1.309, 5.571, 11.078], [9.304, 6.249, 5.426], [7.235, 2.443, 5.844], [7.643, 9.903, 6.245], [7.726, 0.898, 5.553], [8.753, 3.573, 9.703], [2.087, 6.891, 11.679], [0.268, 4.088, 5.509], [0.856, 7.983, 5.611], [8.27, 4.894, 23.778], [9.354, 8.158, 20.178], [1.726, 3.141, 23.402], [8.702, 6.548, 18.256], [8.268, 1.394, 23.774], [0.255, 10.142, 22.017], [9.641, 8.391, 22.303], [0.176, 9.956, 18.625], [6.984, 8.849, 19.554], [0.253, 3.143, 22.015], [9.279, 4.976, 16.859], [1.536, 9.67, 15.88], [6.859, 4.67, 19.794], [2.978, 10.149, 21.819], [4.39, 8.398, 20.204], [1.727, 10.142, 23.404], [1.727, 6.64, 23.398], [6.978, 6.642, 23.406], [5.96, 3.396, 17.277], [5.383, 4.824, 18.474], [4.393, 8.394, 22.3], [7.51, 6.835, 19.788], [3.021, 8.394, 23.77], [8.656, 10.144, 19.437], [1.87, 10.27, 19.752], [8.719, 3.403, 17.953], [6.974, 3.141, 23.403], [3.485, 3.744, 17.987], [7.997, 2.884, 19.734], [2.592, 3.378, 19.758], [0.578, 1.393, 23.83], [9.573, 8.895, 15.586], [3.021, 4.891, 23.768], [9.641, 1.392, 22.303], [4.145, 2.972, 16.13], [5.83, 8.396, 23.831], [5.503, 3.141, 22.012], [8.063, 1.268, 14.328], [4.294, 1.291, 20.182], [5.254, 7.822, 15.452], [5.265, 10.188, 19.295], [2.979, 6.644, 21.814], [8.373, 10.221, 17.446], [5.505, 6.644, 22.016], [4.388, 1.391, 22.303], [0.58, 4.895, 23.828], [8.289, 3.867, 15.364], [8.229, 10.142, 21.819], [6.976, 10.142, 23.402], [9.639, 4.892, 22.303], [8.271, 8.392, 23.776], [2.135, 5.696, 16.328], [0.58, 8.389, 23.829], [3.164, 6.867, 19.7], [0.059, 6.537, 19.433], [1.593, 1.724, 19.623], [1.552, 7.991, 19.823], [3.258, 6.758, 17.662], [6.987, 1.158, 19.308], [8.227, 6.642, 21.82], [0.255, 6.641, 22.009], [5.829, 4.892, 23.827], [9.38, 1.432, 20.212], [1.67, 5.203, 19.704], [4.392, 4.892, 22.298], [5.827, 1.391, 23.829], [2.974, 3.138, 21.815], [3.02, 1.394, 23.778], [5.532, 9.756, 17.366], [8.225, 3.146, 21.818], [3.584, 4.696, 15.363], [5.507, 10.143, 22.01], [4.507, 6.503, 13.864], [9.724, 10.12, 12.796], [8.032, 6.254, 15.739], [6.061, 6.668, 18.262], [5.503, 1.862, 15.27], [3.237, 9.95, 18.446], [2.367, 2.104, 15.854], [7.574, 1.881, 16.331], [0.756, 8.677, 13.977], [0.449, 6.132, 17.446], [7.084, 8.232, 16.62], [3.626, 8.883, 16.485], [6.033, 5.011, 14.291], [4.188, 4.982, 20.159], [9.448, 1.508, 13.13], [2.271, 7.098, 14.972], [5.994, 1.908, 13.129], [0.338, 2.251, 14.048], [10.27, 1.448, 16.4], [4.619, 3.221, 12.139], [10.372, 10.065, 16.688]]}, "structure_after_r2SCAN": {"cell_angstrom": [10.5, 10.5, 29.0], "elements": "O O O Si O O Si Si O O O O O O Si O O Si Si O O O Si O O Si Si Si Si O O O Si Si O O O O O O O O O Si O Si O O O O O O Si Si Si O Si O Si O Si O O Si O Si Si O O O O O O O Hf O O O Hf O O O Hf O O O O Hf Hf Hf O Hf Hf Hf O Hf Hf O Hf O Hf Hf O O O Hf Hf O O O O O Hf O O O Hf O O O Hf Hf O Hf O Hf Hf O O O O O O O O O Hf O O O O O O O Y O O O O O O Y Y O Y Y O O Ti O Y O O O Ti", "tags": "001010111011001110000110000011110101011110001100110011000111111100001100212122211211121222112121112111212212211112122212222121111112221122221212111111111111111111111", "positions_angstrom": [[1.993, 1.491, 8.764], [4.124, 2.274, 7.367], [9.198, 7.825, 12.333], [9.264, 4.665, 5.843], [7.583, 6.449, 10.646], [5.684, 2.677, 5.336], [4.819, 9.004, 9.192], [0.583, 2.862, 15.46], [8.785, 9.365, 10.267], [8.797, 4.752, 7.397], [8.083, 5.518, 12.99], [1.07, 5.727, 9.501], [2.145, 7.383, 7.827], [10.11, 0.345, 8.519], [8.757, 6.314, 11.782], [10.248, 5.623, 11.642], [3.648, 3.436, 9.577], [0.971, 0.713, 7.756], [4.201, 2.12, 5.761], [4.209, 0.537, 5.399], [8.827, 8.846, 5.852], [0.339, 4.474, 15.897], [8.649, 10.471, 9.089], [0.707, 1.694, 6.474], [6.186, 9.282, 5.832], [2.077, 8.446, 6.594], [9.853, 7.606, 6.162], [4.667, 9.713, 6.22], [5.592, 9.457, 11.897], [1.827, 9.381, 12.258], [7.834, 2.594, 12.04], [6.639, 4.87, 8.821], [0.854, 7.152, 8.792], [8.698, 2.379, 10.679], [7.365, 2.613, 7.466], [9.035, 5.754, 19.928], [4.688, 10.034, 7.808], [3.364, 8.816, 9.946], [2.375, 4.529, 11.51], [0.844, 8.292, 9.95], [5.062, 7.976, 12.149], [10.065, 7.369, 7.788], [2.804, 2.816, 5.188], [7.881, 3.848, 8.384], [5.695, 9.81, 10.285], [8.659, 9.315, 11.872], [1.689, 9.894, 7.199], [1.978, 3.761, 7.465], [10.072, 1.952, 11.354], [4.895, 5.486, 10.68], [3.549, 8.567, 5.919], [7.71, 10.076, 7.856], [2.129, 8.503, 10.968], [3.918, 4.17, 10.983], [2.926, 2.761, 8.334], [8.186, 3.61, 5.169], [1.425, 3.113, 6.08], [5.572, 7.489, 9.061], [6.152, 6.104, 9.8], [7.172, 9.571, 12.399], [7.283, 5.45, 14.377], [7.962, 1.233, 9.818], [4.862, 0.12, 12.702], [1.304, 5.662, 11.108], [9.304, 6.249, 5.426], [7.235, 2.443, 5.844], [7.643, 9.903, 6.245], [7.726, 0.898, 5.553], [8.778, 3.633, 9.692], [2.165, 6.965, 11.667], [0.268, 4.088, 5.509], [0.856, 7.983, 5.611], [7.85, 5.515, 23.464], [9.0, 8.75, 19.863], [1.306, 3.762, 23.088], [8.444, 7.151, 17.882], [7.848, 2.016, 23.459], [-0.165, 10.764, 21.702], [9.221, 9.013, 21.989], [-0.154, 10.536, 18.413], [6.619, 9.438, 19.326], [-0.167, 3.765, 21.7], [9.017, 5.461, 16.603], [1.21, 10.11, 15.681], [6.438, 5.322, 19.442], [2.558, 10.77, 21.504], [3.996, 8.994, 19.895], [1.307, 10.763, 23.09], [1.307, 7.262, 23.083], [6.558, 7.263, 23.091], [5.533, 3.984, 17.069], [4.952, 5.553, 18.077], [3.973, 9.015, 21.986], [7.218, 7.373, 19.432], [2.601, 9.015, 23.456], [8.292, 10.716, 19.166], [1.604, 10.902, 19.421], [8.379, 3.954, 17.75], [6.554, 3.762, 23.088], [3.008, 4.442, 17.553], [7.496, 3.481, 19.427], [2.248, 3.947, 19.409], [0.158, 2.014, 23.516], [9.263, 9.231, 15.506], [2.601, 5.512, 23.454], [9.221, 2.013, 21.988], [3.921, 3.454, 15.784], [5.41, 9.017, 23.516], [5.083, 3.762, 21.698], [7.91, 1.485, 14.288], [3.846, 1.887, 19.848], [4.989, 8.246, 15.17], [4.94, 10.734, 18.935], [2.56, 7.265, 21.5], [8.057, 10.746, 17.193], [5.086, 7.265, 21.702], [3.968, 2.013, 21.988], [0.16, 5.516, 23.514], [7.998, 4.232, 15.221], [7.809, 10.764, 21.505], [6.556, 10.763, 23.088], [9.219, 5.514, 21.989], [7.851, 9.013, 23.462], [1.933, 5.992, 16.228], [0.16, 9.011, 23.514], [2.801, 7.439, 19.437], [-0.273, 7.147, 19.093], [1.205, 2.338, 19.273], [1.214, 8.576, 19.431], [3.196, 7.101, 17.473], [6.563, 1.734, 18.912], [7.808, 7.263, 21.506], [-0.165, 7.263, 21.694], [5.409, 5.513, 23.513], [8.914, 2.053, 19.912], [1.3, 5.767, 19.438], [3.972, 5.513, 21.984], [5.407, 2.013, 23.514], [2.554, 3.759, 21.501], [2.6, 2.015, 23.464], [5.25, 10.226, 17.062], [7.805, 3.767, 21.504], [3.188, 5.072, 14.944], [5.087, 10.764, 21.695], [4.173, 6.836, 13.664], [9.599, 10.296, 12.782], [7.823, 6.661, 15.385], [5.863, 7.3, 17.867], [5.308, 2.248, 15.093], [2.922, 10.524, 18.086], [2.148, 2.525, 15.731], [7.305, 2.295, 16.198], [0.534, 8.906, 13.938], [0.203, 6.632, 17.153], [6.883, 8.709, 16.232], [3.381, 9.297, 16.178], [5.713, 5.386, 14.242], [3.831, 5.55, 19.836], [9.323, 1.706, 13.097], [2.091, 7.518, 14.95], [5.902, 1.91, 13.006], [0.155, 2.643, 13.915], [10.025, 1.906, 16.265], [4.6, 3.307, 12.115], [10.074, 10.51, 16.499]]}, "run_times": ["melt and quench of 2 cells with the learned potential PET-MAD, 64 runs (165 atoms): 2,120 to 9,281 s each on 4 vCPUs (AMD EPYC, Intel Xeon).", "r²SCAN relaxation, 128 runs (165 atoms): 113 to 1,138 s each on 16 vCPUs (AMD EPYC, Intel Xeon).", "HSE06 single point, 4 runs (165 atoms): 720 to 931 s each on 16 vCPUs (Intel Xeon)."]}